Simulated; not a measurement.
{"formula": "Na2MgCrF7", "space_group": "Imma", "property": "magnetic ground state among collinear orders", "method": {"name": "r²SCAN+U (U = 1 eV on Cr)", "program": "dft", "known_error": "On oxides and halides with a U in our tests, it told rightly whether a magnet has a net moment or is an antiferromagnet in 158 of 184, missed measured ordered moments by 0.3 μB on average, and gave an order to 10 of 11 that really have none. Its competing phases and elements may have used any of our builds. Put on one zero, their energies agreed within 0.13 meV per atom in nine of ten, but about one magnetic run in fifty ended in another state."}, "notes": ["The moments are spins alone, and a site's is that within a sphere whose radius is about 0.4 of its atom's shortest bond.", "In our tests on five chlorides and bromides, the gap in r²SCAN with a U was up to 1.5 eV too narrow. We have tested no fluoride, whose gap may be several eV too narrow."], "caution": "Some of these results are doubtful; see the notes after them.", "values": {"magnetic_order": "ferromagnetic", "kind_of_order_is_decided_in_this_method": false, "net_moment_μB_per_formula_unit": 3.0, "magnetisation_T": 0.26, "site_moments_μB": {"Cr": 2.41}, "list_of_orders": [{"order": "spins opposed in all of the Cr–Cr pairs at 5.09 Å and none at 5.14 Å", "energy_meV_per_magnetic_atom": -0.1}, {"order": "spins opposed in all of the Cr–Cr pairs at 5.09 Å and half at 5.14 Å", "energy_meV_per_magnetic_atom": -0.1}, {"order": "spins opposed in all of the Cr–Cr pairs at 5.09 Å and all at 5.14 Å", "energy_meV_per_magnetic_atom": 0.0}, {"order": "spins opposed in half of the Cr–Cr pairs at 5.09 Å and half at 5.14 Å", "energy_meV_per_magnetic_atom": 0.0}, {"order": "parallel spins", "energy_meV_per_magnetic_atom": 0}]}, "structure": {"cell": {"a": 7.144, "b": 10.188, "c": 7.385}, "sites": [["Na", "4a", 0, 0, 0], ["Na", "4c", 0.25, 0.25, 0.25], ["Mg", "4d", 0.25, 0.25, 0.75], ["Cr", "4b", 0, 0, 0.5], ["F", "4e", 0, 0.25, 0.8461], ["F", "8h", 0, 0.0914, 0.2708], ["F", "16j", 0.1984, 0.1159, 0.5648]], "relaxed_in": "r²SCAN+U (U = 1 eV on Cr)", "starting_structure": "a calculated one from the Materials Project"}, "ground_state": {"method": "r²SCAN+U", "program": "dft", "energy_above_hull_meV_per_atom": 0}, "notes_on_the_results": {"notes": ["By their coarse meshes of k-points, the list's energies can be several meV off.", "The lowest orders that were compared lie within 1 meV per magnetic atom of each other, so in this method the crystal would order only below about 10 K, if at all, unless other pairs of spins couple more strongly.", "The magnetic order is undecided, since the lowest states are too close to rank with confidence. One of them has opposed spins and no net moment, and the values are for another.", "This is the lowest state found from eight collinear starts. The list's distances and energies, per Cr, are from rougher runs with fewer k-points, on the structure relaxed from parallel spins. The differences below zero are too small for those runs to tell, and the lowest had no final run. The gap depends on the order: in r²SCAN+U and on the same k-points, another state, with opposed spins and no net moment, has a gap that is 0.20 eV wider. The list leaves out further states, from 0.0 up."]}}